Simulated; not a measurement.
{"subject": "A step of wet etching: the Ge–Si bond of Ge(SiH₃)(OH)₂–SiH₃, attacked in water by NH₃, with 3 further water molecules", "context": "The cluster is a free molecule that stands for one site of SiGe, with no lattice to hold it. The etchant is met in ammonia and the SC-1 clean. Clusters and etchants are crossed systematically, so this needn't be a workable etch, and one step's rate isn't a film's etch rate.", "cluster_smiles": "[OH][Ge:1]([OH])([SiH3])[SiH3:2]", "etchant_smiles": "[NH3:3]", "numbered_atoms": "1 is the centre, 2 leaves it, and 3 or an atom like it attacks. Protons on N, O, S and halogens are free to move, so the names are of the starting forms.", "total_charge": 0, "method": {"search": "A learned potential (OrbMol-v2), with a correction for the solvent that we fitted to DFT, searched at random for the complexes, intermediates and saddles, with protons passing directly or by way of the other molecules. It kept only paths on which the named etchant breaks the named bond, though a water may bind the centre too, and which leave the cluster's other bonds whole. So an attack by another of the molecules, on another bond or on a capping group may be faster. Most of that search ran on a quicker network that we taught to copy the potential, which then refined the lowest. All structures are closed shells, so no path by way of radicals, or of the solid's own electrons and holes, was searched.", "structures_and_vibrations": "B3LYP-D4 in PySCF, in a C-PCM continuum of water with SMD's radii (but at least 2 Å for metals), then converged the lowest candidates, followed each saddle downhill to both its ends by relaxations in short steps, and gave the vibrations, by differences of its forces. Its basis is def2-SVP on H to F, and def2-TZVP on heavier atoms without the main groups' f functions, with diffuse functions on N, chalcogens and halogens. Every structure, vibration and energy here is from DFT or beyond. ", "energies": "Final energies are single points by PySCF, in the def2-TZVPD basis with density fitting, in SMD's continuum of water at 25 °C, with SMD18's radii for Br and I and at least 2 Å for each metal. Elements past Kr have def2's scalar-relativistic core potentials, and there is no other relativity, no spin–orbit coupling and no counterpoise correction. The second continuum is C-PCM, with 1.2 times the van der Waals radii (1.32 Å for H, and at least 2.4 Å for metals) and no surface tensions. The values in a vacuum are on the same structures. There most ions with two or more negative charges don't bind their last electrons, which only the basis holds in. CCSD(T) is a composite estimate of its basis limit in a vacuum, with ωB97M-V's solvation energy added: Hartree–Fock in quadruple zeta, MP2's correlation extrapolated from triple and quadruple zeta (both by PySCF), and Psi4's DLPNO-CCSD(T) less its local MP2 in triple zeta, with its normal cut-offs, but for a tight one on pairs and looser ones on triples. The bases are jun-cc-pV(n+d)Z for H, B to F and Al to Cl, cc-pwCVnZ for the d block, and aug-cc-pwCVnZ less its highest diffuse shell for the heavier p block, with core potentials from Cu on. The d block's outer cores and the heavier p block's d shells are correlated, and other cores are frozen. On 14 small reactions of ours, the local approximation was 0.014 eV (0.6% of their mean size) from canonical CCSD(T) on average, and at most 0.04 eV (3%), and bound every complex a little too weakly.", "charges_and_bond_orders": "Charges, Wiberg's bond orders (both in intrinsic atomic orbitals) and frontier levels are ωB97M-V's in SMD. Atoms are numbered by their lines in that point's own structure, and angles are in degrees.", "free_energies": "A free energy adds to each method's energy the zero-point and thermal terms of a rigid rotor and harmonic oscillator, with Grimme's free-rotor entropy for soft modes, at 1 mol/L. Each state is the lowest arrangement that was found for it, with no symmetry number or entropy of conformers, so values are for one bond. Changes of conformer and of hydrogen bonds, the moves of protons away from an intermediate's centre or within the reactants' and products' complexes, and a metal's uptake of water are all taken to be fast.", "barriers_and_rates": "The barrier is the largest rise in free energy along the path, from the separate reactants, their complex, or any intermediate that is reached before that rise's top. B3LYP-D4, with estimated thermal terms, judges which minima off the path are so reached. But where such a minimum seemed deep enough to raise the barrier, and its way in lay within about 30 kJ/mol of that top, ωB97M-V at 25 °C settles it for all methods. Every method's barrier is along the path that is lowest by ωB97M-V, which needn't be its own lowest. Rates are Eyring's, with no tunnelling or recrossing. The continuum is that of pure water at 25 °C at every temperature, which is a rough stand-in for a hot or concentrated bath, and its own entropy is counted in the energy. Bringing molecules together costs a gas's entropy here, so a barrier from the separate reactants probably grows too fast with temperature, by roughly 15 kJ/mol in 100 K, and these rates give no reliable activation energy."}, "known_errors": "These calculations missed their check against measurements, in every method. On 31 measured rates of molecules in water, ωB97M-V's barriers are 13 kJ/mol (17%) off on average, which is over a hundredfold in rate. It orders 49 of 53 clearly different pairs of molecules' rates rightly, but its differences are about as far off as the measured ones are large. Against 19 etch rates of Si, Ge and their compounds, each taken as one site's barrier, it's 27 kJ/mol (30%) off, and orders only 16 of 21 clear pairs rightly, so it doesn't predict selectivities. Its 22 activation energies are 30 kJ/mol (51%) too low on average. No molecule tested an oxidation, fluoride's attack on Si, or any bond of Si or Ge but Si–O, and nothing tested HfO₂, ZrO₂, a low-k film or any III–V compound but AlN. For bonds of Ge, ωB97M-V rightly makes SiGe slower than Si in TMAH, but with a barrier 40 kJ/mol (46%) too high. That of Ge in H₂O₂ is 57 (83%) too high, which wrongly makes it slower than Si there, though it really etches far faster. In our own tests, three new searches in place of the one, with an earlier and less thorough way of following them up, moved 102 barriers by 4 kJ/mol (6%) on average, 13 of them by over 10, and by at most 26. Converging and vibrating the structures again in a triple-zeta basis on every atom moved 21 smaller cases' barriers by 1.2 kJ/mol (1.4%) on average, and by at most 4. The forces leave out the grid's response. Adding it, on a finer grid, moved 34 structures' free energies by 0.3 kJ/mol on average (0.4% of a typical barrier), and by at most 3.", "separate_reactants": {"about": "The zero of every level is the cluster alone at 1 mol/L, and the etchant together with its waters at 1 mol/L, each in the continuum.", "cluster": {"centre": "Ge2", "centre's_charge": 0.85, "centre's_neighbours": [{"atoms": "Ge2–Si5", "group": "SiH₃, which leaves", "length_ang": 2.409, "bond_order": 0.93, "charge": 0.41}, {"atoms": "Ge2–O1", "group": "OH", "length_ang": 1.83, "bond_order": 0.74, "charge": -0.89, "hydrogen_bonds_accepted": 0, "angle_from_the_leaving_atom": 109}, {"atoms": "Ge2–O3", "group": "OH", "length_ang": 1.83, "bond_order": 0.74, "charge": -0.89, "hydrogen_bonds_accepted": 0, "angle_from_the_leaving_atom": 110}, {"atoms": "Ge2–Si4", "group": "SiH₃", "length_ang": 2.398, "bond_order": 0.96, "charge": 0.44, "angle_from_the_leaving_atom": 123}], "highest_filled_eV": -9.511, "lowest_empty_eV": 0.824}, "etchant_with_its_waters": {"molecules": "NH₃ + 3 H₂O", "highest_filled_eV": -10.594, "imaginary_modes_counted_as_real_per_cm": ["14i"]}}, "mechanism": "direct: no adduct of the new group was found to lie on the path", "lowest_path_found": [{"point": "the reactants' complex", "molecules": "GeSi₂H₈O₂ + NH₃ + 3 H₂O", "free_energy_at_25_C_kJ_per_mol": {"ωB97M-V": 20.4, "PBE0-D3(BJ)": 15.0, "r²SCAN-D4": 13.8, "LC-ωPBE-D3(BJ)": 21.0, "ωB97M-V in C-PCM": 15.1}, "energy_without_thermal_terms_by_ωB97M-V_kJ_per_mol": -43.2, "centre": "Ge2", "centre's_charge": 0.82, "centre's_neighbours": [{"atoms": "Ge2–Si5", "group": "SiH₃, which leaves", "length_ang": 2.404, "bond_order": 0.95, "charge": 0.42}, {"atoms": "Ge2–O1", "group": "OH", "length_ang": 1.831, "bond_order": 0.74, "charge": -0.86, "hydrogen_bonds_accepted": 1, "angle_from_the_leaving_atom": 110}, {"atoms": "Ge2–O3", "group": "OH", "length_ang": 1.821, "bond_order": 0.76, "charge": -0.87, "hydrogen_bonds_accepted": 1, "angle_from_the_leaving_atom": 104}, {"atoms": "Ge2–Si4", "group": "SiH₃", "length_ang": 2.403, "bond_order": 0.95, "charge": 0.42, "angle_from_the_leaving_atom": 123}]}, {"point": "held point 1", "what": "No lower saddle was found for this part, in which Ge2–N6 forms and Ge2–Si5 breaks. In its place this is the structure relaxed with Ge2–Si5 held apart, from which DFT falls to the bonded side when it's let go.", "force_left_on_that_bond_eV_per_ang": 0.13, "free_energy_at_25_C_kJ_per_mol": {"ωB97M-V": 140.3, "PBE0-D3(BJ)": 136.2, "r²SCAN-D4": 137.0, "LC-ωPBE-D3(BJ)": 151.6, "ωB97M-V in C-PCM": 145.2}, "energy_without_thermal_terms_by_ωB97M-V_kJ_per_mol": 74.5, "centre": "Ge2", "centre's_charge": 1.26, "centre's_neighbours": [{"atoms": "Ge2–Si5", "group": "SiH₃, which leaves", "length_ang": 3.906, "bond_order": 0.04, "charge": -0.28}, {"atoms": "Ge2–O1", "group": "OH", "length_ang": 1.781, "bond_order": 0.82, "charge": -0.89, "hydrogen_bonds_accepted": 0, "angle_from_the_leaving_atom": 95}, {"atoms": "Ge2–O3", "group": "OH", "length_ang": 1.806, "bond_order": 0.75, "charge": -0.83, "hydrogen_bonds_accepted": 1, "angle_from_the_leaving_atom": 67}, {"atoms": "Ge2–Si4", "group": "SiH₃", "length_ang": 2.399, "bond_order": 0.91, "charge": 0.45, "angle_from_the_leaving_atom": 71}, {"atoms": "Ge2–N6", "group": "NH₃", "length_ang": 1.952, "bond_order": 0.63, "charge": -0.74, "hydrogen_bonds_accepted": 0, "angle_from_the_leaving_atom": 162}]}, {"point": "intermediate 1", "what": "an intermediate with the bond broken and a new group on the centre", "molecules": "GeSiH₈NO₂⁺ + SiH₃⁻ + 3 H₂O", "free_energy_at_25_C_kJ_per_mol": {"ωB97M-V": 137.8, "PBE0-D3(BJ)": 132.5, "r²SCAN-D4": 132.3, "LC-ωPBE-D3(BJ)": 148.8, "ωB97M-V in C-PCM": 140.0}, "energy_without_thermal_terms_by_ωB97M-V_kJ_per_mol": 73.9, "centre": "Ge2", "centre's_charge": 1.27, "centre's_neighbours": [{"atoms": "Ge2–Si5", "group": "SiH₃, which leaves", "length_ang": 4.126, "bond_order": 0, "charge": -0.26}, {"atoms": "Ge2–O1", "group": "OH", "length_ang": 1.787, "bond_order": 0.8, "charge": -0.85, "hydrogen_bonds_accepted": 1, "angle_from_the_leaving_atom": 49}, {"atoms": "Ge2–O3", "group": "OH", "length_ang": 1.779, "bond_order": 0.84, "charge": -0.88, "hydrogen_bonds_accepted": 0, "angle_from_the_leaving_atom": 132}, {"atoms": "Ge2–Si4", "group": "SiH₃", "length_ang": 2.393, "bond_order": 0.93, "charge": 0.45, "angle_from_the_leaving_atom": 68}, {"atoms": "Ge2–N6", "group": "NH₃", "length_ang": 1.972, "bond_order": 0.59, "charge": -0.75, "hydrogen_bonds_accepted": 0, "angle_from_the_leaving_atom": 122}], "imaginary_modes_counted_as_real_per_cm": ["50i"]}, {"point": "saddle 1", "what": "Between the two ends of its descents, H10 moves from O1 to Si5.", "unstable_mode_per_cm": "1098i", "that_mode_mostly_changes": ["O1–H10", "Si5–H10"], "free_energy_at_25_C_kJ_per_mol": {"ωB97M-V": 141.0, "PBE0-D3(BJ)": 131.3, "r²SCAN-D4": 124.7, "LC-ωPBE-D3(BJ)": 147.5, "ωB97M-V in C-PCM": 141.5}, "energy_without_thermal_terms_by_ωB97M-V_kJ_per_mol": 87.9, "centre": "Ge2", "centre's_charge": 1.26, "centre's_neighbours": [{"atoms": "Ge2–Si5", "group": "SiH₃, which leaves", "length_ang": 4.059, "bond_order": 0, "charge": -0.05}, {"atoms": "Ge2–O1", "group": "OH", "length_ang": 1.761, "bond_order": 0.88, "charge": -0.91, "hydrogen_bonds_accepted": 1, "angle_from_the_leaving_atom": 45}, {"atoms": "Ge2–O3", "group": "OH", "length_ang": 1.79, "bond_order": 0.81, "charge": -0.89, "hydrogen_bonds_accepted": 0, "angle_from_the_leaving_atom": 130}, {"atoms": "Ge2–Si4", "group": "SiH₃", "length_ang": 2.393, "bond_order": 0.93, "charge": 0.43, "angle_from_the_leaving_atom": 72}, {"atoms": "Ge2–N6", "group": "NH₃", "length_ang": 1.982, "bond_order": 0.58, "charge": -0.75, "hydrogen_bonds_accepted": 0, "angle_from_the_leaving_atom": 124}], "other_changing_bonds": [{"atoms": "O1–H10", "length_ang": 1.201, "bond_order": 0.42}, {"atoms": "Si5–H10", "length_ang": 1.878, "bond_order": 0.51}], "other_imaginary_modes_counted_as_real_per_cm": ["33i"]}, {"point": "the products' complex", "molecules": "GeSiH₇NO₂ + SiH₄ + 3 H₂O", "free_energy_at_25_C_kJ_per_mol": {"ωB97M-V": 18.5, "PBE0-D3(BJ)": 28.9, "r²SCAN-D4": 21.4, "LC-ωPBE-D3(BJ)": 25.3, "ωB97M-V in C-PCM": 18.3}, "energy_without_thermal_terms_by_ωB97M-V_kJ_per_mol": -38.8, "centre": "Ge2", "centre's_charge": 1.27, "centre's_neighbours": [{"atoms": "Ge2–Si5", "group": "SiH₄, which leaves", "length_ang": 4.146, "bond_order": 0, "charge": 0.58}, {"atoms": "Ge2–O1", "group": "OH", "length_ang": 1.822, "bond_order": 0.71, "charge": -0.83, "hydrogen_bonds_accepted": 1}, {"atoms": "Ge2–O3", "group": "OH", "length_ang": 1.795, "bond_order": 0.8, "charge": -0.9, "hydrogen_bonds_accepted": 0}, {"atoms": "Ge2–Si4", "group": "SiH₃", "length_ang": 2.402, "bond_order": 0.92, "charge": 0.41}, {"atoms": "Ge2–N6", "group": "NH₂", "length_ang": 1.858, "bond_order": 0.81, "charge": -0.94, "hydrogen_bonds_accepted": 1}]}], "barrier": {"at_25_C_kJ_per_mol": {"ωB97M-V": 141.0, "PBE0-D3(BJ)": 136.2, "r²SCAN-D4": 137.0, "LC-ωPBE-D3(BJ)": 151.6, "ωB97M-V in C-PCM": 145.2}, "range_over_the_methods_kJ_per_mol": 15.4, "that_range_as_percent_of_ωB97M-V's_barrier": 11, "by_ωB97M-V_it_runs": "from the separate reactants to saddle 1", "its_parts_by_ωB97M-V_kJ_per_mol": {"energy_in_a_vacuum": 113.6, "the_continuum": -25.8, "zero_point_energy": -3.0, "thermal_enthalpy": -3.8, "minus_T_times_entropy": 59.9}, "the_same_rise_by_the_structures'_B3LYP-D4_kJ_per_mol": 136.5}, "rates": [{"celsius": 25, "barrier_by_ωB97M-V_kJ_per_mol": 141.0, "log10_of_the_rate_per_second_with_1_mol_per_L_of_etchant": {"ωB97M-V": -11.9, "PBE0-D3(BJ)": -11.1, "r²SCAN-D4": -11.2, "LC-ωPBE-D3(BJ)": -13.8, "ωB97M-V in C-PCM": -12.6}, "log10_of_the_dilute_rate_constant_from_the_separate_reactants_by_ωB97M-V_L_per_mol_s": -11.9}, {"celsius": 80, "barrier_by_ωB97M-V_kJ_per_mol": 152.1, "log10_of_the_rate_per_second_with_1_mol_per_L_of_etchant": {"ωB97M-V": -9.6, "PBE0-D3(BJ)": -8.9, "r²SCAN-D4": -9.0, "LC-ωPBE-D3(BJ)": -11.2, "ωB97M-V in C-PCM": -10.3}}], "another_path": {"mechanism": "associative: the centre takes a new group, and the bond breaks afterwards", "points": ["the reactants' complex", {"point": "saddle 2", "what": "Between the two ends of its descents, Ge2–N6 forms.", "unstable_mode_per_cm": "101i", "that_mode_mostly_changes": ["Ge2–N6"], "free_energy_at_25_C_kJ_per_mol": {"ωB97M-V": 37.4, "PBE0-D3(BJ)": 43.3, "r²SCAN-D4": 40.9, "LC-ωPBE-D3(BJ)": 41.6, "ωB97M-V in C-PCM": 34.1}, "energy_without_thermal_terms_by_ωB97M-V_kJ_per_mol": -23.8, "centre": "Ge2", "centre's_charge": 0.86, "centre's_neighbours": [{"atoms": "Ge2–Si5", "group": "SiH₃, which leaves", "length_ang": 2.4, "bond_order": 0.94, "charge": 0.42}, {"atoms": "Ge2–O1", "group": "OH", "length_ang": 1.832, "bond_order": 0.71, "charge": -0.9, "hydrogen_bonds_accepted": 0, "angle_from_the_leaving_atom": 111}, {"atoms": "Ge2–O3", "group": "OH", "length_ang": 1.855, "bond_order": 0.69, "charge": -0.85, "hydrogen_bonds_accepted": 1, "angle_from_the_leaving_atom": 100}, {"atoms": "Ge2–Si4", "group": "SiH₃", "length_ang": 2.403, "bond_order": 0.93, "charge": 0.4, "angle_from_the_leaving_atom": 127}, {"atoms": "Ge2–N6", "group": "NH₃", "length_ang": 3.041, "bond_order": 0.07, "charge": -0.85, "hydrogen_bonds_accepted": 1, "angle_from_the_leaving_atom": 82}]}, {"point": "intermediate 2", "what": "an adduct", "molecules": "GeSi₂H₁₁NO₂ + 3 H₂O", "free_energy_at_25_C_kJ_per_mol": {"ωB97M-V": 35.9, "PBE0-D3(BJ)": 36.6, "r²SCAN-D4": 33.7, "LC-ωPBE-D3(BJ)": 38.8, "ωB97M-V in C-PCM": 35.0}, "energy_without_thermal_terms_by_ωB97M-V_kJ_per_mol": -30.4, "centre": "Ge2", "centre's_charge": 0.83, "centre's_neighbours": [{"atoms": "Ge2–Si5", "group": "SiH₃, which leaves", "length_ang": 2.401, "bond_order": 0.93, "charge": 0.4}, {"atoms": "Ge2–O1", "group": "OH", "length_ang": 1.843, "bond_order": 0.7, "charge": -0.83, "hydrogen_bonds_accepted": 1, "angle_from_the_leaving_atom": 115}, {"atoms": "Ge2–O3", "group": "OH", "length_ang": 1.92, "bond_order": 0.57, "charge": -0.88, "hydrogen_bonds_accepted": 1, "angle_from_the_leaving_atom": 102}, {"atoms": "Ge2–Si4", "group": "SiH₃", "length_ang": 2.4, "bond_order": 0.94, "charge": 0.42, "angle_from_the_leaving_atom": 125}, {"atoms": "Ge2–N6", "group": "NH₃", "length_ang": 2.426, "bond_order": 0.27, "charge": -0.79, "hydrogen_bonds_accepted": 0, "angle_from_the_leaving_atom": 84}]}, {"point": "saddle 3", "what": "Between the two ends of its descents, Ge2–Si5 breaks.", "unstable_mode_per_cm": "72i", "that_mode_mostly_changes": ["Ge2–Si5"], "free_energy_at_25_C_kJ_per_mol": {"ωB97M-V": 141.6, "PBE0-D3(BJ)": 137.1, "r²SCAN-D4": 138.9, "LC-ωPBE-D3(BJ)": 152.9, "ωB97M-V in C-PCM": 143.7}, "energy_without_thermal_terms_by_ωB97M-V_kJ_per_mol": 78.5, "centre": "Ge2", "centre's_charge": 1.26, "centre's_neighbours": [{"atoms": "Ge2–Si5", "group": "SiH₃, which leaves", "length_ang": 3.707, "bond_order": 0.07, "charge": -0.29}, {"atoms": "Ge2–O1", "group": "OH", "length_ang": 1.801, "bond_order": 0.78, "charge": -0.83, "hydrogen_bonds_accepted": 1, "angle_from_the_leaving_atom": 168}, {"atoms": "Ge2–O3", "group": "OH", "length_ang": 1.793, "bond_order": 0.77, "charge": -0.84, "hydrogen_bonds_accepted": 1, "angle_from_the_leaving_atom": 64}, {"atoms": "Ge2–Si4", "group": "SiH₃", "length_ang": 2.394, "bond_order": 0.92, "charge": 0.46, "angle_from_the_leaving_atom": 72}, {"atoms": "Ge2–N6", "group": "NH₃", "length_ang": 1.961, "bond_order": 0.61, "charge": -0.75, "hydrogen_bonds_accepted": 0, "angle_from_the_leaving_atom": 85}], "other_imaginary_modes_counted_as_real_per_cm": ["48i"]}, "intermediate 1", "saddle 1", "the products' complex"], "barrier_at_25_C_kJ_per_mol": {"ωB97M-V": 141.6, "PBE0-D3(BJ)": 137.1, "r²SCAN-D4": 138.9, "LC-ωPBE-D3(BJ)": 152.9, "ωB97M-V in C-PCM": 143.7}}, "net_reaction": {"about": "That bond's reaction with the neutral reagent, between separate molecules in the continuum with no explicit water, each at 1 mol/L but for water, which is pure. Against eight measured equilibria, ωB97M-V's net reactions are 28 kJ/mol (109%) too favourable for the four in which HF replaces a borate's OH, and 6 (47%) off on average for the rest.", "smiles": "N + [OH][Ge]([OH])([SiH3])[SiH3] >> [NH2][Ge]([OH])([OH])[SiH3] + [SiH4]", "free_energy_at_25_C_kJ_per_mol": {"ωB97M-V": -13.7, "PBE0-D3(BJ)": -1.2, "r²SCAN-D4": -9.4, "LC-ωPBE-D3(BJ)": -7.4, "CCSD(T)": -10.9, "ωB97M-V in C-PCM": -12.5}, "energy_without_thermal_terms_by_ωB97M-V_kJ_per_mol": -6.6}, "other_saddles_or_held_points": {"about": "These are the structures' own B3LYP-D4 energies, with no thermal terms, above the reactants' complex. None is on the paths above.", "list": [{"between": ["the reactants' complex", "an adduct"], "is_a_saddle": true, "energy_kJ_per_mol": 48.4, "changing_bonds_ang": ["Ge–O 2.22", "N–H 1.26", "O–H 1.25"]}]}, "starts_in_the_search": 8605, "series": ["Ge–SiH₃, with OH or SiH₃ on the centre, in which what changes is the number of SiH₃ groups on the centre", "Ge(SiH₃)–SiH₃, with H or OH on the centre, in which what changes is the number of OH groups on the centre", "Ge(SiH₃)–SiH₃, with OH or F on the centre, in which what changes is the number of F groups on the centre", "M(OH)₂ with two M′H₃ groups, one of which leaves, in which what changes is the elements M and M′", "Ge(SiH₃)(OH)₂–SiH₃ with each etchant"], "structures_ang": {"the separate cluster": ["O -0.869 -1.745 0.795", "Ge -0.064 -0.153 0.389", "O 0.074 0.758 1.970", "Si 2.197 -0.765 -0.128", "Si -1.464 1.079 -1.136", "H -1.830 -1.659 0.901", "H -0.764 1.171 2.234", "H 2.761 -1.532 1.010", "H 2.994 0.466 -0.354", "H 2.204 -1.599 -1.355", "H -0.835 2.392 -1.423", "H -1.609 0.303 -2.392", "H -2.795 1.282 -0.510"], "the reactants' complex": ["O 0.657 1.030 0.928", "Ge -0.841 0.704 -0.072", "O -0.726 -1.033 -0.604", "Si -0.572 2.158 -1.967", "Si -2.788 0.764 1.337", "N 1.351 -1.251 -2.315", "O 0.544 -0.633 3.111", "O -0.395 -2.655 1.530", "O 3.015 0.682 -0.432", "H 2.171 0.825 0.064", "H 0.030 -1.162 -1.275", "H -0.712 3.571 -1.531", "H -1.617 1.844 -2.972", "H 0.772 1.948 -2.558", "H -2.696 -0.324 2.342", "H -4.001 0.572 0.502", "H -2.861 2.078 2.022", "H 0.668 0.480 1.752", "H 1.746 -2.188 -2.419", "H 1.189 -0.890 -3.258", "H 1.417 -0.888 3.445", "H 0.214 -1.426 2.616", "H -0.547 -2.107 0.713", "H -1.274 -2.967 1.792", "H 3.187 1.529 -0.870", "H 2.070 -0.661 -1.881"], "held point 1": ["O -1.445 -0.277 0.783", "Ge 0.326 -0.095 0.746", "O 0.794 1.106 -0.518", "Si 1.699 -2.056 0.917", "Si 0.732 -1.713 -2.786", "N 0.477 1.125 2.263", "O -1.964 -2.380 -0.850", "O -1.009 3.158 -0.855", "O -1.312 3.243 1.867", "H -1.304 3.265 0.876", "H 1.041 0.656 -1.352", "H 0.817 -3.232 0.782", "H 2.723 -1.978 -0.146", "H 2.330 -2.017 2.260", "H 0.225 -1.566 -4.216", "H 1.497 -0.381 -2.744", "H 1.938 -2.594 -3.079", "H -0.204 1.925 2.158", "H 1.422 1.518 2.341", "H 0.270 0.648 3.149", "H -1.125 -2.251 -1.385", "H -1.839 -3.233 -0.403", "H -1.783 2.811 -1.324", "H -0.371 2.406 -0.826", "H -2.212 2.973 2.105", "H -1.724 -1.060 0.236"], "intermediate 1": ["O 0.209 0.526 -0.691", "Ge -0.066 0.005 0.996", "O -1.337 -1.239 1.055", "Si -0.351 1.713 2.646", "Si 0.025 3.771 -0.687", "N 1.569 -1.062 1.278", "O -1.114 -2.877 -1.127", "O 1.553 -3.177 -0.574", "O -1.001 -0.748 -2.767", "H 0.158 1.555 -0.740", "H -1.299 -1.877 0.296", "H 0.858 2.563 2.619", "H -1.571 2.467 2.286", "H -0.503 1.039 3.958", "H -1.254 4.466 -0.235", "H 0.202 4.517 -2.006", "H 1.004 4.596 0.141", "H 1.587 -1.487 2.213", "H 2.412 -0.483 1.187", "H 1.625 -1.838 0.569", "H -1.182 -2.182 -1.835", "H -1.744 -3.576 -1.357", "H 2.052 -2.990 -1.384", "H 0.604 -3.155 -0.846", "H -1.847 -0.313 -2.953", "H -0.590 -0.215 -2.039"], "saddle 1": ["O 0.212 0.623 -0.642", "Ge -0.109 0.059 0.995", "O -1.489 -1.078 1.073", "Si -0.245 1.715 2.717", "Si 0.196 3.700 -0.772", "N 1.417 -1.165 1.313", "O -1.406 -2.684 -1.163", "O 1.158 -3.346 -0.465", "O -0.983 -0.544 -2.732", "H 0.204 1.823 -0.700", "H -1.521 -1.693 0.299", "H 1.068 2.394 2.793", "H -1.318 2.660 2.338", "H -0.563 1.034 3.995", "H 0.994 4.353 -1.881", "H 0.735 4.445 0.431", "H -1.140 4.390 -0.946", "H 1.405 -1.555 2.263", "H 2.314 -0.682 1.190", "H 1.382 -1.969 0.637", "H -2.116 -3.277 -1.450", "H -1.324 -1.975 -1.858", "H 1.716 -3.276 -1.254", "H 0.236 -3.198 -0.787", "H -0.306 -0.677 -3.412", "H -0.515 -0.077 -1.983"], "the products' complex": ["O 1.030 0.437 -0.250", "Ge -0.312 0.819 0.921", "O -0.944 2.458 0.547", "Si 0.445 0.803 3.201", "Si 2.135 -2.524 0.769", "N -1.594 -0.388 0.330", "O 0.890 -0.579 -2.776", "O -1.761 2.631 -2.076", "O -1.852 -0.064 -2.439", "H 1.885 0.817 0.005", "H -1.264 2.539 -0.389", "H -0.051 -0.433 3.850", "H -0.096 1.999 3.890", "H 1.927 0.828 3.209", "H 1.044 -2.061 1.661", "H 3.243 -1.541 0.773", "H 2.641 -3.826 1.276", "H -1.839 1.664 -2.293", "H -2.493 -0.227 0.792", "H -1.324 -1.355 0.531", "H 1.098 -1.523 -2.707", "H 0.992 -0.234 -1.855", "H -2.655 2.988 -2.183", "H -1.821 -0.228 -1.455", "H 1.618 -2.709 -0.607", "H -0.939 -0.292 -2.724"], "saddle 2": ["O -2.400 1.176 -1.450", "Ge -1.034 0.223 -0.686", "O -1.438 -1.440 -1.400", "Si 1.062 0.865 -1.671", "Si -1.479 -0.187 1.636", "N -0.925 3.101 0.291", "O 0.240 -3.387 -0.496", "O 1.755 0.437 1.523", "O 2.217 -2.225 0.987", "H -2.283 2.082 -1.109", "H -1.426 -1.441 -2.370", "H 1.615 2.106 -1.082", "H 2.038 -0.244 -1.543", "H 0.800 1.097 -3.119", "H -1.184 0.994 2.478", "H -0.699 -1.358 2.105", "H -2.928 -0.505 1.741", "H -0.109 2.899 0.872", "H -0.656 3.872 -0.326", "H -1.643 3.469 0.921", "H -0.372 -2.697 -0.862", "H 0.608 -3.836 -1.272", "H 1.933 -0.515 1.329", "H 2.558 0.898 1.242", "H 1.497 -2.648 0.453", "H 2.251 -2.736 1.810"], "intermediate 2": ["O -0.073 0.858 1.205", "Ge 0.643 -0.650 0.422", "O 2.148 0.389 -0.165", "Si 1.737 -2.149 1.945", "Si -0.352 -1.292 -1.666", "N -1.402 -1.527 1.388", "O 1.483 2.390 -1.825", "O -2.448 1.633 0.156", "O -1.269 2.402 -2.289", "H -0.305 2.392 -2.090", "H 2.837 -0.163 -0.565", "H 1.095 -3.487 1.900", "H 3.175 -2.282 1.599", "H 1.615 -1.601 3.321", "H -1.758 -0.826 -1.734", "H 0.415 -0.743 -2.811", "H -0.341 -2.777 -1.743", "H -1.581 -2.518 1.205", "H -2.204 -1.003 1.028", "H -1.409 -1.405 2.404", "H 1.754 1.655 -1.206", "H 1.771 3.205 -1.387", "H -2.775 2.382 0.676", "H -1.704 2.159 -1.443", "H -1.600 1.365 0.595", "H 0.549 1.593 1.081"], "saddle 3": ["O 0.053 1.274 1.849", "Ge 0.322 -0.241 0.914", "O 0.960 0.336 -0.659", "Si 1.435 -2.048 2.022", "Si 1.053 -2.854 -1.612", "N -1.562 -0.612 0.513", "O 0.749 2.795 -1.844", "O -2.832 1.651 -0.530", "O -0.902 3.399 0.301", "H -0.295 3.336 -0.473", "H 1.136 -0.511 -1.168", "H 0.725 -3.292 1.661", "H 2.836 -2.033 1.553", "H 1.357 -1.796 3.483", "H 1.142 -3.073 -3.119", "H 2.091 -3.888 -1.194", "H -0.188 -3.705 -1.363", "H -2.035 0.227 0.081", "H -2.084 -0.863 1.362", "H -1.650 -1.397 -0.143", "H 0.890 1.896 -1.460", "H 1.627 3.205 -1.856", "H -2.847 1.659 -1.500", "H -2.182 2.358 -0.276", "H -0.532 2.745 0.934", "H 0.734 1.431 2.523"]}, "run_times": ["search by a learned potential (OrbMol-v2) plus a model of solvation (26 atoms): 1,001 s on 32 vCPUs (AMD EPYC).", "convergence of saddles, with the descents to their ends, by B3LYP-D4 in C-PCM water, in PySCF, 10 runs (26 atoms): 100 to 1,363 s each on 8 vCPUs (AMD EPYC, Intel Xeon).", "relaxation of the lowest candidates by B3LYP-D4 in C-PCM water, in PySCF, 4 runs (26 atoms): 308 to 537 s each on 8 vCPUs (AMD EPYC).", "vibrations by B3LYP-D4 in C-PCM water, in PySCF, 9 runs (13 to 26 atoms): 110 to 1,220 s each on 16 vCPUs (AMD EPYC, Intel Xeon).", "def2-TZVPD single points in PySCF, in four functionals in SMD water, and in ωB97M-V also in C-PCM and a vacuum, 15 runs (4 to 26 atoms): 14 to 911 s each on 4 vCPUs (AMD EPYC).", "search by a learned potential (OrbMol-v2) plus a model of solvation, 3 runs (12 to 13 atoms): 35 to 248 s each on 16 vCPUs (AMD EPYC, Intel Xeon).", "relaxation of the lowest candidates by B3LYP-D4 in C-PCM water, in PySCF, 5 runs (4 to 13 atoms): 15 to 133 s each on 4 vCPUs (AMD EPYC, Intel Xeon).", "vibrations by B3LYP-D4 in C-PCM water, in PySCF, 4 runs (4 to 13 atoms): 12 to 249 s each on 4 vCPUs (AMD EPYC).", "search by a learned potential (OrbMol-v2) plus a model of solvation, 2 runs (4 to 5 atoms): 14 to 16 s each on 4 vCPUs (AMD EPYC)."]}